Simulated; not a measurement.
{"formula": "Mn2PtAuSb2", "space_group": "R3m", "property": "magnetocrystalline anisotropy and orbital moments", "method": {"name": "r²SCAN with spin–orbit coupling, in the projected form, by second variation, summed by tetrahedra", "program": "dft", "known_error": "On 20 ferromagnetic metals in our tests, given their measured structures and orders, it had the measured easy direction for 16 and the anisotropy constant within a factor of two for 10, but another order can reverse its sign. r²SCAN has no unique form for spins that can tilt. On 60 random magnets with small cells, in the DFT code but with smearing, older PAW data and coarser k-meshes, the spin–orbit part in its multicollinear form, which we trust less, differed from the projected form's by a median of 21%, and had the other sign for 6. In the projected form, second variation came within 10% of self-consistent runs for 56 of the 58 of those that had both."}, "notes": ["The anisotropy field is 2K/M, the magnetic hardness is √(K/μ₀M²), and the bound on the energy product is for a coercivity as large as that field.", "With so heavy an element, second variation can be a third off a self-consistent result.", "The anisotropy is for 0 K, and includes the dipolar energy. We haven't tested the orbital moments against measurements.", "An element's sites are numbered as they come in the structure.", "The remaining notes are on the crystal's structure and ground state.", "r²SCAN can give a metal moments that are too large, or that the real one lacks, and can choose the wrong order.", "r²SCAN's large moments on Mn made several metals' volumes over 5% too large in our tests."], "values": {"anisotropy_constant_MJ_per_m3": 0.23, "anisotropy_energy_meV_per_magnetic_atom": 0.09, "easy_axis": "c", "direction_is_clear_of_the_k_point_error": true, "anisotropy_field_T": 0.69, "magnetic_hardness_parameter": 0.64, "bound_on_the_energy_product_kJ_per_m3": 140, "spin_magnetisation_T": 0.84, "orbital_moments_μB": {"spins along c": {"Mn1": 0.02, "Mn2": 0.042, "Pt": 0.024, "Au": 0.023, "Sb2": -0.002}, "spins along a": {"Mn1": 0.032, "Mn2": 0.03, "Pt": 0.024, "Au": 0.023, "Sb2": 0.002}}}, "structure": {"cell": {"a": 4.461, "c": 21.947}, "sites": [["Mn", "3a", 0, 0, 0], ["Mn", "3a", 0, 0, 0.4946], ["Pt", "3a", 0, 0, 0.1214], ["Au", "3a", 0, 0, 0.6231], ["Sb", "3a", 0, 0, 0.2438], ["Sb", "3a", 0, 0, 0.75]], "relaxed_in": "r²SCAN", "starting_structure": "a calculated one from the Alexandria database"}, "ground_state": {"method": "r²SCAN", "program": "dft", "energy_above_hull_meV_per_atom": 15, "magnetic_order": "ferromagnetic"}, "notes_on_the_results": {"notes": ["Spin–orbit coupling is added to the collinear state by second variation. In r²SCAN the spin moments within atomic spheres are Mn1 4.28, Mn2 4.25, Pt 0.16, Au 0.09 μB.", "The easy axis is c. Spins at right angles to it, along a, cost 0.090 meV per magnetic atom more, so K = 0.229 MJ/m³, to within about 0.114 from the k-points and how they are summed.", "In meV per magnetic atom, the energy along a less that along c is made of +0.057 from spin–orbit coupling in second variation with smearing, +0.034 from removing the smearing and +0.000 from the dipolar fields between the atoms (without a sample's shape). Half the change in each element's spin–orbit energy is Mn −0.009, Pt +0.059, Au −0.056, Sb +0.110. That splits what two elements cause together equally between them, and would add up to the first part if second order were exact. Here the shares add up to +0.104, which is far from it, so they are at best a rough guide to which element causes the anisotropy.", "Orbital moments are means over a site's atoms, projected on orthogonalised (Löwdin) atomic orbitals, in second variation, and positive where parallel to the atom's spin.", "The dipolar part is summed over the spin density of the run without spin–orbit coupling. It leaves out each atom's field on itself, taking an atom to be all the points that lie nearest to it.", "In its projected form, r²SCAN sees the spin density only along the direction that is being tested, so a tilt of the spins away from that direction has no exchange field.", "By the DFT code's own check, second variation's spin–orbit part may be off even in sign, through terms of higher order in the coupling or too coarse a k-mesh.", "The finest k-mesh has 10,584 points. The directions' energies are summed on it by tetrahedra, which have no smearing but converge more slowly with the k-mesh. The density, the spin and orbital moments and the elements' shares have a Gaussian smearing of 0.1 eV. The PAW data and the cutoff, of 627 eV, are the defaults of the DFT code."]}, "run_times": {"this_property": ["r²SCAN single point (6 atoms, 392 k-points, spin-polarised): 35 s on 4 vCPUs (Intel Xeon).", "NumPy and SciPy, dipolar sum over the spin density: 5 s on 4 vCPUs (Intel Xeon).", "r²SCAN single point with force-theorem magnetic anisotropy, continued from the converged state, 3 runs (6 atoms, 392 k-points, spin-polarised): from 81 s to 9.5 min (10,584-point k-mesh for the non-self-consistent bands) on 4 vCPUs (Intel Xeon), summing to 15 min.", "Together these used 63 vCPU-minutes."]}}